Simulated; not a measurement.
{"formula": "TlTaS3", "space_group": "Pnma", "property": "relaxed structure and ground state", "method": {"name": "AM05", "program": "VASP 6.6.1", "in_general": "The crystal is relaxed with density functional theory in VASP, a plane-wave PAW code, using AM05, a GGA functional, with spin. DFT starts from a learned potential's guess (PET-MAD or PET-OMat) where that lies near the starting structure, and from the starting structure too where the guess goes far. A few collinear magnetic orders are tried wherever a moment survives, and the relaxation keeps the starting symmetry unless such an order lowers it. All this is at 0 K, for perfectly ordered crystals, without zero-point energy, spin–orbit coupling, a Hubbard U or long-range dispersion forces. VASP gives the energies, forces and stresses, and our own optimiser moves the atoms and the cell, with the stress corrected for the finite cutoff.", "caveats": ["Spin–orbit coupling, which is left out, may narrow or close this gap. In our tests on 202 insulators with thallium, pooled over methods from PBE and r²SCAN to hybrids and G₀W₀, it took 0.15 eV off the gap in the median, and up to 1.0."]}, "structure": {"cell": {"a": 9.275, "b": 3.471, "c": 14.386}, "sites": [["Tl", "4c", 0.0117, 0.25, 0.1735], ["Ta", "4c", 0.3412, 0.25, 0.9306], ["S", "4c", 0.2521, 0.25, 0.7852], ["S", "4c", 0.3091, 0.25, 0.4991], ["S", "4c", 0.4751, 0.25, 0.0971]], "relaxed_in": "AM05", "starting_structure": "a measured one from the Crystallography Open Database", "before_relaxation": {"space_group": "Pnma", "cell": {"a": 9.228, "b": 3.503, "c": 14.209}, "sites": [["Tl", "4c", 0.0272, 0.25, 0.1708], ["Ta", "4c", 0.3393, 0.25, 0.9306], ["S", "4c", 0.2454, 0.25, 0.7854], ["S", "4c", 0.3105, 0.25, 0.5015], ["S", "4c", 0.4758, 0.25, 0.1]]}}, "values": {"volume_Å3_per_atom": 23.16, "density_g_per_cm3": 6.91, "band_gap_eV": 0.41, "least_direct_gap_eV": 0.43, "magnetic_order": "none"}, "measured": ["Measured at an unlisted temperature: a = 9.228 Å, b = 3.503 Å and c = 14.209 Å (Teske et al., Zeitschrift für anorganische und allgemeine Chemie 628, 1511, 2002; COD 1535386). The relaxed volume is 0.8% larger. In the measured cell, the relaxed fractional coordinates put every atom within 0.15 Å of its measured place."], "notes_on_the_results": {"notes": ["Relaxed TlTaS₃: space group Pnma, 20 atoms in the primitive cell, 23.16 Å³ per atom, 6.91 g/cm³", "Neighbours: Tl has 8 S at 3.06 to 3.47 Å and 2 Tl at 3.47 Å. Ta has 6 S at 2.25 to 2.70 Å [TaS₆ octahedron, uneven bonds, angles 80 to 100°]. S1 has 1 Ta at 2.25 Å and 4 Tl (2 at 3.06 and 2 at 3.22 Å). S2 has 2 Ta at 2.43 Å (91° apart) and 3 Tl (1 at 3.11 and 2 at 3.47 Å). S3 has 3 Ta (2 at 2.46 and 1 at 2.70 Å) and 1 Tl at 3.32 Å. The shortest Ta–Ta distance is 3.47 Å and Tl–Ta 4.00 Å.", "Elemental S couldn't be calculated in AM05, so there is no formation energy.", "Magnetism: no moments survive from a start with parallel spins.", "Band gap (AM05): 0.41 eV, indirect, from a point near k = (0.08, 0, 0) to a point near k = (0.25, 0, 0). At their nearest, the two edges' k-points lie 0.11 Å⁻¹ apart. The least direct gap is 0.43 eV, at a point near k = (0.14, 0, 0). Spin–orbit coupling, which is left out, may narrow or close this gap. In our tests on 202 insulators with thallium, pooled over methods from PBE and r²SCAN to hybrids and G₀W₀, it took 0.15 eV off the gap in the median, and up to 1.0. Here k is in the reciprocal axes of the conventional cell."]}, "run_times": {"this_calculation": ["VASP, AM05 single point, 2 runs (20 atoms): 6.7 min (64 k-points) and 21 min (12 k-points, spin-polarised, light settings) on 32 vCPUs (AMD EPYC).", "The learned potential PET-OMat, finite-difference Hessian to precondition DFT's relaxation, 2 runs (20 atoms): 8 s each on 4 vCPUs.", "VASP, AM05 relaxation, 2 runs (20 atoms): 5.7 min (60 k-points, 3 steps) and 8.2 min (20 k-points, 6 steps) on 32 vCPUs (AMD EPYC).", "VASP, AM05 single point with band energies (20 atoms, 60 k-points, bands at 107 k-points): 9.5 min on 32 vCPUs (AMD EPYC).", "Together these used 27 vCPU-hours."]}}